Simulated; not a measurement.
{"formula": "MnAu2(CN)8·8H2O", "space_group": "P-1", "property": "orbital make-up of the electronic states", "method": {"name": "r²SCAN+rVV10, with Löwdin's projections of the states", "program": "our DFT code", "known_error": "In our tests on 61 crystals, our DFT code and VASP agreed within 0.05 eV on a centre and 1 point on a share nine times in ten, but another choice of orbitals often changes a share by 10 to 60% of itself, and typically moves a centre by 0.1 eV, or by 0.3 for an early metal's d and 0.7 for a metal's p."}, "notes": ["Our DFT code projects the states on free atoms' orbitals, made orthogonal by Löwdin's method, and our own script averages over energy, so counts and shares are approximate.", "A shell's centre is the mean energy of the middle 80% of its filled states, over all its element's atoms, and its marks are the means around their 10% and 90% points. Its count includes its share of the bonds, so a formally empty shell has one too.", "What a shell has below the lowest energy that is counted, as in the 2s bands of N, O and F, is left out, so its count can be short.", "Energies are from the valence-band top, and states are counted down to −12 eV. A shell may have gaps between its marks, so its centre is a mean and needn't be a level. Weight in a distant band can pull a mark far out, and the centre too.", "The shares of the highest filled and the lowest empty state are means over any states that are degenerate with them. Those within 0.3 eV can differ, since a flatter band nearby can outweigh that state.", "These states are calculated without spin–orbit coupling, which would split Au 5d.", "The remaining notes are on the crystal's structure and ground state.", "Without a U, the gap in r²SCAN+rVV10 of a compound with moments on an open d shell can be several times too narrow.", "r²SCAN+rVV10 can choose the wrong magnetic order, or give one to a crystal that really has none."], "caution": "Some of these results are doubtful; see the notes after them.", "values": {"filled_shells": {"Mn 3d": {"electrons_per_atom": 5.2, "centre_eV": -1.63, "lower_mark_eV": -5.2, "upper_mark_eV": -0.1}, "Au 5d": {"electrons_per_atom": 9.0, "centre_eV": -7.0, "lower_mark_eV": -10.9, "upper_mark_eV": -4.1}, "C 2p": {"electrons_per_atom": 2.6, "centre_eV": -5.37, "lower_mark_eV": -9.7, "upper_mark_eV": -3.8}, "O 2p": {"electrons_per_atom": 5.0, "centre_eV": -5.43, "lower_mark_eV": -9.1, "upper_mark_eV": -3.0}, "N 2p": {"electrons_per_atom": 3.5, "centre_eV": -4.63, "lower_mark_eV": -7.0, "upper_mark_eV": -3.7}, "H 1s": {"electrons_per_atom": 0.4, "centre_eV": -8.55, "lower_mark_eV": -9.3, "upper_mark_eV": -5.8}}, "shares_within_0.3_eV_of_the_valence_band_top_percent": {"Mn 3d": 71, "O 2p": 16, "N 2p": 4, "C 2p": 1, "H 1s": 1, "the rest": 8}, "shares_within_0.3_eV_of_the_conduction_band_bottom_percent": {"Au 5d": 21, "C 2p": 21, "N 2p": 12, "Mn 3d": 1, "H 1s": 1, "the rest": 44}, "shares_of_the_highest_filled_state_percent": {"Mn 3d": 71, "O 2p": 21, "N 2p": 1, "H 1s": 1, "the rest": 6}, "shares_of_the_lowest_empty_state_percent": {"Au 5d": 20, "C 2p": 20, "N 2p": 14, "H 1s": 1, "the rest": 45}, "other_spins_edge_below_the_valence_band_top_eV": 2.68, "other_spins_edge_above_the_conduction_band_bottom_eV": 0.0, "top_and_bottom_have_opposite_spins": false}, "structure": {"cell": {"a": 6.407, "b": 8.312, "c": 10.249, "alpha": 93.72, "beta": 104.51, "gamma": 99.55}, "sites": [["Mn", "1a", 0, 0, 0], ["Au", "1f", 0.5, 0, 0.5], ["Au", "1g", 0, 0.5, 0.5], ["C", "2i", -0.0062, 0.5752, 0.3187], ["C", "2i", 0.0985, 0.7299, 0.5891], ["C", "2i", 0.3273, 0.0077, 0.3102], ["C", "2i", 0.4518, 0.2236, 0.5525], ["O", "2i", 0.0182, 0.2654, 0.0304], ["O", "2i", 0.267, 0.0325, 0.9073], ["O", "2i", 0.4015, 0.4519, 0.163], ["O", "2i", 0.4116, 0.7017, 1.0005], ["N", "2i", -0.0156, 0.6155, 0.2121], ["N", "2i", 0.1561, 0.8627, 0.6422], ["N", "2i", 0.2313, 0.0128, 0.1997], ["N", "2i", 0.427, 0.3536, 0.5842], ["H", "2i", 0.0207, 0.3113, 0.9441], ["H", "2i", 0.1479, 0.3315, 0.0973], ["H", "2i", 0.2436, 0.9958, 0.8118], ["H", "2i", 0.2618, 0.7226, 0.9729], ["H", "2i", 0.3928, 0.1251, 0.9355], ["H", "2i", 0.4058, 0.6181, 0.0641], ["H", "2i", 0.473, 0.497, 0.2566], ["H", "2i", 0.4997, 0.3931, 0.1265]], "relaxed_in": "r²SCAN+rVV10", "starting_structure": "a calculated one from the Materials Cloud three-dimensional crystals database, as copied in the data set Massive Atomic Diversity"}, "ground_state": {"method": "r²SCAN+rVV10", "program": "our DFT code", "energy_above_hull_meV_per_atom": 299, "magnetic_order": "ferromagnetic", "kind_of_order_is_decided_in_this_method": false}, "notes_on_the_results": {"notes": ["The rest of the states lies in shells that aren't named, such as most elements' outer s, or in no orbital, as between the atoms. At the conduction-band bottom it is so large that the named shells are a poor description. Most metals' empty p shells aren't projected on, so their neighbours' counts and shares take in part of that weight.", "The remaining notes are on the crystal's structure and ground state.", "The magnetic order is undecided, since the lowest states are too close to rank with confidence."]}, "run_times": {"this_property": ["Our DFT code, r²SCAN+rVV10 single point with density of states (43 atoms, 36 k-points, 378-point k-mesh for the density of states, spin-polarised): 3.5 min on 16 vCPUs (AMD EPYC)."]}}